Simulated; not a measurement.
{"formula": "Na2CeAcSe4", "space_group": "P2/m", "property": "effective masses", "method": {"name": "r²SCAN+rVV10 without spin–orbit coupling or phonons, as the bare bands' conductivity masses, averaged over each edge's carriers at 300 K", "program": "The DFT code and BoltzTraP2 26.3.1"}, "notes": ["A carrier's mass is the harmonic mean over directions.", "The distance to the next band is the least at one k-point, among the states within 0.1 eV of the edge.", "Spin–orbit coupling on its heavy atoms can change the masses markedly.", "The moments are held in their order, which a real crystal may have lost at 300 K. Another order, even of nearly the same energy, can halve or double a heavy mass.", "Values are capped at 50 mₑ. A heavier mass is only rough, and the interpolation's noise can make it far too light.", "The remaining notes are on the crystal's structure and ground state.", "r²SCAN leaves the 4f electron of trivalent Ce at the Fermi level, which can make an insulator a metal. A partly filled 4f shell has several states in r²SCAN, and a calculation can end in one that is up to 0.1 eV per atom above the lowest.", "r²SCAN+rVV10 can choose the wrong magnetic order, or give one to a crystal that really has none."], "caution": "Some of these results are doubtful; see the notes after them.", "structure": {"cell": {"a": 7.319, "b": 4.393, "c": 7.618, "beta": 110.34}, "sites": [["Na", "1a", 0, 0, 0], ["Na", "1f", 0, 0.5, 0.5], ["Ce", "1e", 0.5, 0.5, 0], ["Ac", "1g", 0.5, 0, 0.5], ["Se", "2m", 0.258, 0, 0.7611], ["Se", "2n", 0.253, 0.5, 0.2414]], "relaxed_in": "r²SCAN+rVV10", "starting_structure": "a calculated one from the Alexandria database"}, "values": {"electron_mass_mₑ": 18, "electron_masses_by_direction_mₑ": {"along b": 9.1, "along c": 23, "normal to the bc plane": "over 50"}, "electron_density_of_states_mass_mₑ": 14, "effective_density_of_conduction_states_at_300_K_per_cm3": 1.3e+21, "distance_to_the_next_conduction_band_of_its_spin_eV": 0.0, "hole_mass_mₑ": "over 50", "hole_masses_by_direction_mₑ": {"at 8° from a": "over 50", "at 8° from the normal to the ab plane": "over 50", "along b": "over 50"}, "hole_density_of_states_mass_mₑ": 28, "effective_density_of_valence_states_at_300_K_per_cm3": 3.6e+21, "distance_to_the_next_valence_band_of_its_spin_eV": 1.42}, "ground_state": {"method": "r²SCAN+rVV10", "program": "dft", "energy_above_hull_meV_per_atom": 6, "magnetic_order": "antiferromagnetic", "kind_of_order_is_decided_in_this_method": false}, "notes_on_the_results": {"notes": ["Electrons: 9.06 mₑ along b, 23.4 along c and 67 normal to the bc plane, with a harmonic mean of 17.9. Their density-of-states mass, with all bands and valleys, is 13.6 mₑ. At the edge's own wavevector, the next band of its spin lies 0.06 eV higher. Among the states within 0.1 eV of the edge, that vertical distance falls to zero.", "Holes: 1100 mₑ at 8° from a, 4000 at 8° from the normal to the ab plane and 10000 along b, with a harmonic mean of 2400. Their density-of-states mass, with all bands and valleys, is 27.6 mₑ. At the edge's own wavevector, the next band of its spin lies 1.45 eV lower. Among the states within 0.1 eV of the edge, that vertical distance falls to about 1.42 eV.", "HSE06 puts a band edge in another valley, so the masses may differ from these.", "The gap of these bands, 1.05 eV, is well under HSE06's, 2.94, so their edges may be other states than the real ones, or have other shapes.", "The conduction band may be cerium's 4f, which r²SCAN misplaces.", "The magnetic cell is twice as large as the crystal's primitive cell. That folds the bands, so the next band can be the same one, brought from another wavevector.", "The remaining notes are on the crystal's structure and ground state.", "The magnetic order is undecided, since the lowest states are too close to rank with confidence.", "The gap depends on the order: in r²SCAN+rVV10 and on the same k-points, another state, with a net moment of 1.0 μB per formula unit, has a gap that is 0.09 eV narrower.", "Beside the open 4f shell of trivalent Ce, the gap in r²SCAN+rVV10 usually opens at the 4f levels, and one of this size was typically a third of HSE06's in our tests."], "on_the_method": {"known_error": "We have no test on magnets or on bands as narrow as its electrons' and holes', whose masses depend strongly on the functional, and whose real carriers often hop as small polarons."}}, "run_times": {"this_property": ["r²SCAN+rVV10 single point with band energies, 7 runs (16 atoms, 90 k-points, spin-polarised): from 77 s (bands at 1 k-point) to 8.5 min (bands at 320 k-points) on 16 vCPUs, summing to 26 min.", "BoltzTraP2, band interpolation and Boltzmann transport (16 atoms, 14 bands, 504 irreducible k-points): 16 s on 4 vCPUs (Intel Xeon).", "Together these used 7.0 vCPU-hours."]}}